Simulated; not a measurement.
{"formula": "Cs2AgF4", "space_group": "Cmce", "property": "infrared spectrum", "method": {"name": "r²SCAN, from the harmonic vibrations at Γ and the Born charges, with those charges from Berry phases, and with the electronic permittivity in HSE06", "program": "dft", "known_error": "In our tests of r²SCAN on 200 measured infrared and Raman lines of 41 crystals, half of the frequencies were within 1.6% and nine in ten within 7%, soft ones worst, but no intensity was compared with a measurement; none of those tests was on a magnet."}, "notes": ["In our tests HSE06's electronic permittivity was 5% below the measured one in MnO, and 7 to 25% below PBEsol+U's in four oxides.", "By symmetry, the optical modes are 4Ag + 5B1g + 5B2g + 4B3g, seen in Raman spectra alone; 7B1u + 7B2u + 3B3u, seen in infrared spectra alone; and 4Au, seen in neither.", "Only a few kinds of bond are examined in naming a mode's motion, so it may also stretch others.", "The lines are at their harmonic, transverse frequencies. Stability away from Γ wasn't calculated. Intensities are areas, averaged over directions and for a mole of the formula as it's written. A relative one has the largest as 100, and is null where symmetry forbids the line. Brackets give the direction of the field that is absorbed. Only the main shares of the kinetic energy are given.", "The remaining notes are on the crystal's structure and ground state.", "r²SCAN can choose the wrong magnetic order, or give one to a crystal that really has none."], "caution": "The crystal's structure or ground state is in some doubt; see the notes after the results.", "values": {"infrared_active_lines": 17, "strongest_line_cm-1": 365, "its_intensity_km_per_mol": 320, "total_intensity_km_per_mol": 1145, "highest_polar_longitudinal_frequency_cm-1": 440, "lines": [{"frequency_cm-1": 53, "symmetry": "B1g", "relative_intensity": null, "raman_active": true, "kinetic_energy": "Cs 98%"}, {"frequency_cm-1": 53, "symmetry": "B2g", "relative_intensity": null, "raman_active": true, "kinetic_energy": "Cs 99%"}, {"frequency_cm-1": 53, "symmetry": "B1g", "relative_intensity": null, "raman_active": true, "kinetic_energy": "Cs 92%"}, {"frequency_cm-1": 56, "symmetry": "B1u (∥ c)", "relative_intensity": 0, "raman_active": false, "kinetic_energy": "Cs 94%"}, {"frequency_cm-1": 59, "symmetry": "B2g", "relative_intensity": null, "raman_active": true, "kinetic_energy": "Cs 85%"}, {"frequency_cm-1": 62, "symmetry": "Au", "relative_intensity": null, "raman_active": false, "kinetic_energy": "Cs 87%"}, {"frequency_cm-1": 65, "symmetry": "B2u (∥ b)", "relative_intensity": 0, "raman_active": false, "kinetic_energy": "Cs 94%"}, {"frequency_cm-1": 73, "symmetry": "B1u (∥ c)", "relative_intensity": 15, "raman_active": false, "kinetic_energy": "Cs 40%, Ag 38%, F 22%"}, {"frequency_cm-1": 73, "symmetry": "B2u (∥ b)", "relative_intensity": 14, "raman_active": false, "kinetic_energy": "Cs 40%, Ag 38%, F 22%"}, {"frequency_cm-1": 74, "symmetry": "B3g", "relative_intensity": null, "raman_active": true, "kinetic_energy": "Cs 98%"}, {"frequency_cm-1": 85, "symmetry": "B1g", "relative_intensity": null, "raman_active": true, "kinetic_energy": "F 93%"}, {"frequency_cm-1": 90, "symmetry": "Ag", "relative_intensity": null, "raman_active": true, "kinetic_energy": "Cs 100%"}, {"frequency_cm-1": 93, "symmetry": "Au", "relative_intensity": null, "raman_active": false, "kinetic_energy": "Ag 59%, F 28%"}, {"frequency_cm-1": 97, "symmetry": "B3u (∥ a)", "relative_intensity": 17, "raman_active": false, "kinetic_energy": "Cs 40%, Ag 40%, F 19%"}, {"frequency_cm-1": 97, "symmetry": "B2g", "relative_intensity": null, "raman_active": true, "kinetic_energy": "F 86%"}, {"frequency_cm-1": 105, "symmetry": "B2g", "relative_intensity": null, "raman_active": true, "kinetic_energy": "F 98%"}, {"frequency_cm-1": 105, "symmetry": "B1g", "relative_intensity": null, "raman_active": true, "kinetic_energy": "F 98%"}, {"frequency_cm-1": 112, "symmetry": "B1u (∥ c)", "relative_intensity": 0, "raman_active": false, "kinetic_energy": "F 63%, Ag 33%"}, {"frequency_cm-1": 116, "symmetry": "B2u (∥ b)", "relative_intensity": 0, "raman_active": false, "kinetic_energy": "F 58%, Ag 39%"}, {"frequency_cm-1": 117, "symmetry": "Ag", "relative_intensity": null, "raman_active": true, "kinetic_energy": "F 100%"}, {"frequency_cm-1": 137, "symmetry": "B1u (∥ c)", "relative_intensity": 6, "raman_active": false, "kinetic_energy": "F 78%, Ag 21%"}, {"frequency_cm-1": 137, "symmetry": "B2u (∥ b)", "relative_intensity": 6, "raman_active": false, "kinetic_energy": "F 80%, Ag 18%"}, {"frequency_cm-1": 173, "symmetry": "B1u (∥ c)", "relative_intensity": 8, "raman_active": false, "kinetic_energy": "F 59%, Ag 40%"}, {"frequency_cm-1": 174, "symmetry": "B2u (∥ b)", "relative_intensity": 26, "raman_active": false, "kinetic_energy": "F 73%, Ag 25%"}, {"frequency_cm-1": 175, "symmetry": "B1u (∥ c)", "relative_intensity": 30, "raman_active": false, "kinetic_energy": "F 81%, Ag 18%"}, {"frequency_cm-1": 175, "symmetry": "B2u (∥ b)", "relative_intensity": 12, "raman_active": false, "kinetic_energy": "F 69%, Ag 30%"}, {"frequency_cm-1": 176, "symmetry": "B1g", "relative_intensity": null, "raman_active": true, "kinetic_energy": "F 99%"}, {"frequency_cm-1": 177, "symmetry": "B2g", "relative_intensity": null, "raman_active": true, "kinetic_energy": "F 100%"}, {"frequency_cm-1": 178, "symmetry": "Au", "relative_intensity": null, "raman_active": false, "kinetic_energy": "F 92%"}, {"frequency_cm-1": 182, "symmetry": "B3g", "relative_intensity": null, "raman_active": true, "kinetic_energy": "F 98%"}, {"frequency_cm-1": 211, "symmetry": "B3u (∥ a)", "relative_intensity": 10, "raman_active": false, "kinetic_energy": "F 89%"}, {"frequency_cm-1": 279, "symmetry": "B3g", "relative_intensity": null, "raman_active": true, "kinetic_energy": "F 100%", "motion": "stretches Ag–F"}, {"frequency_cm-1": 289, "symmetry": "Ag", "relative_intensity": null, "raman_active": true, "kinetic_energy": "F 100%", "motion": "stretches Ag–F"}, {"frequency_cm-1": 347, "symmetry": "Ag", "relative_intensity": null, "raman_active": true, "kinetic_energy": "F 100%", "motion": "stretches Ag–F"}, {"frequency_cm-1": 365, "symmetry": "B3u (∥ a)", "relative_intensity": 100, "raman_active": false, "kinetic_energy": "F 75%, Ag 25%", "motion": "stretches Ag–F"}, {"frequency_cm-1": 368, "symmetry": "Au", "relative_intensity": null, "raman_active": false, "kinetic_energy": "F 77%, Ag 23%", "motion": "stretches Ag–F"}, {"frequency_cm-1": 376, "symmetry": "B3g", "relative_intensity": null, "raman_active": true, "kinetic_energy": "F 100%", "motion": "stretches Ag–F"}, {"frequency_cm-1": 409, "symmetry": "B1u (∥ c)", "relative_intensity": 56, "raman_active": false, "kinetic_energy": "F 79%, Ag 21%", "motion": "stretches Ag–F"}, {"frequency_cm-1": 409, "symmetry": "B2u (∥ b)", "relative_intensity": 56, "raman_active": false, "kinetic_energy": "F 79%, Ag 21%", "motion": "stretches Ag–F"}]}, "structure": {"cell": {"a": 14.309, "b": 6.45, "c": 6.45}, "sites": [["Cs", "8d", 0.3571, 0, 0], ["Ag", "4a", 0, 0, 0], ["F", "8d", 0.1491, 0, 0], ["F", "8f", 0, 0.2307, 0.2307]], "relaxed_in": "r²SCAN", "starting_structure": "a calculated one from the Materials Project"}, "ground_state": {"method": "r²SCAN", "program": "dft", "energy_above_hull_meV_per_atom": 0, "magnetic_order": "ferromagnetic", "kind_of_order_is_decided_in_this_method": false}, "notes_on_the_results": {"notes": ["The Born charges, as means over directions and each element's atoms, are 1.35 for Cs, 1.99 for Ag and −1.17 for F. A line's dipole needn't follow from the mean Born charges, since their principal values run from 1.23 to 2.72 for Ag and from −1.78 to −0.74 for F.", "The remaining notes are on the crystal's structure and ground state.", "The magnetic order is undecided, since the lowest states are too close to rank with confidence.", "Without a U, the gap in r²SCAN of a compound with moments on an open d shell can be several times too narrow."]}, "run_times": {"this_property": ["r²SCAN finite-difference Γ-point phonons with their ground state (14 atoms, 96 k-points, spin-polarised): 2.6 min on 16 vCPUs (AMD EPYC).", "r²SCAN single point with Berry-phase polarisation, 13 runs (14 atoms, 6×6×6 k-mesh, spin-polarised): 23 s to 2.1 min each on 16 vCPUs, summing to 8.9 min.", "HSE06 single point (14 atoms, 36 k-points, spin-polarised): 25 s on 16 vCPUs (AMD EPYC).", "HSE06 DFPT permittivity and Born charges with their ground state (14 atoms, 36 k-points, further k-points of its own for the field's response, spin-polarised): 6.2 min on 32 vCPUs (Intel Xeon).", "Together these used 6.5 vCPU-hours."]}}